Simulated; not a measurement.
{"formula": "Na2Ge2Se5", "space_group": "Pna2_1", "property": "effective masses", "method": {"name": "r²SCAN+rVV10 without spin–orbit coupling or phonons, as the bare bands' conductivity masses, averaged over each edge's carriers at 300 K", "program": "The DFT code and BoltzTraP2 26.3.1", "known_error": "In our tests against HSE06 with spin–orbit coupling, r²SCAN's mean masses were 8% off for the electrons of 12 semiconductors and 13% off for the holes of nine, which were mostly too light."}, "notes": ["A carrier's mass is the harmonic mean over directions.", "The distance to the next band is the least at one k-point, among the states within 0.1 eV of the edge.", "Coordinates of k are in the reciprocal axes of the conventional cell.", "The remaining notes are on the crystal's structure and ground state.", "The gap in r²SCAN+rVV10 is typically 20 to 30% too narrow, by our tests."], "caution": "Some of these results are doubtful; see the notes after them.", "structure": {"cell": {"a": 13.852, "b": 6.146, "c": 11.132}, "sites": [["Na", "4a", 0.0351, -0.0008, 0], ["Na", "4a", 0.0645, 0.4969, 0.2505], ["Ge", "4a", 0.1548, 0.5434, 0.5492], ["Ge", "4a", 0.2075, 0.037, 0.3573], ["Se", "4a", -0.0046, 0.4993, 0.501], ["Se", "4a", 0.0614, 0.9996, 0.2645], ["Se", "4a", 0.1601, 0.3937, 0.7464], ["Se", "4a", 0.2132, 0.9076, 0.5607], ["Se", "4a", 0.2396, 0.9038, 0.8965]], "relaxed_in": "r²SCAN+rVV10", "starting_structure": "a measured one from the Crystallography Open Database"}, "values": {"electron_mass_mₑ": 0.51, "electron_masses_by_direction_mₑ": {"along c": 0.32, "along b": 0.68, "along a": 0.75}, "electron_density_of_states_mass_mₑ": 0.71, "effective_density_of_conduction_states_at_300_K_per_cm3": 1.5e+19, "conduction_bottom_at": "Γ", "distance_to_the_next_conduction_band_eV": 0.01, "hole_mass_mₑ": 2.7, "hole_masses_by_direction_mₑ": {"along c": 1.9, "along b": 1.9, "along a": 17}, "hole_density_of_states_mass_mₑ": 5.4, "effective_density_of_valence_states_at_300_K_per_cm3": 3.2e+20, "valence_top_at": "near k = (0, 0.47, 0)", "distance_to_the_next_valence_band_eV": 0.0}, "ground_state": {"method": "r²SCAN+rVV10", "program": "dft", "energy_above_hull_meV_per_atom": 0, "magnetic_order": "none"}, "notes_on_the_results": {"notes": ["HSE06 puts the valence top at Γ, so the holes' masses may differ from these.", "With spin–orbit coupling the valence top is at Γ, so the holes' masses may differ from these."]}, "run_times": {"this_property": ["r²SCAN+rVV10 single point with band energies, 7 runs (36 atoms, 12 k-points): from 18 s (bands at 1 k-point) to 19 min (bands at 320 k-points) on 16 vCPUs (Intel Xeon), summing to 54 min.", "BoltzTraP2, band interpolation and Boltzmann transport (36 atoms, 12 bands, 592 irreducible k-points): 9 s on 4 vCPUs (AMD EPYC).", "Together these used 14 vCPU-hours."]}}